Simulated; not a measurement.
{"formula": "K6Si2O7", "space_group": "P2_1/c", "property": "point defect", "of": {"defect": "interstitial O"}, "method": {"name": "r²SCAN supercell at one k-point, searched from several starting structures in PBEsol, corrected for its size, and set against HSE06's band edges", "program": "VASP 6.6.1, with our DFT code for the band edges and the permittivity, and pydefect 0.10.1 for the correction"}, "notes": ["Charges from +2 to −2 were calculated, in a supercell of 60 atoms whose images lie 10.9 Å apart. There, at one mean-value k-point, away from Γ, VASP relaxed 16 defect structures with PBEsol, and then, with r²SCAN, the best at each charge that the defect held. A relaxation stops, often at its first step in the second functional, once it is predicted to gain under 4 meV more in the first or 8 meV in the second, and that gain is counted. One that runs out of steps may have up to 50 meV left. The size correction (after Kumagai and Oba) uses a static permittivity of 6.3 to 7.8 by axis.", "Each charge's spin was chosen at a k-point that splits degenerate levels, and in PBEsol unless another came close there, so a higher one may be the true one. Only its likeliest places were calculated, so a lower one may have been missed. Only the nearest neighbours are listed, so longer bonds may be left out.", "The remaining notes are on the crystal's structure and ground state.", "The gap in r²SCAN is typically 20 to 30% too narrow, by our tests."], "caution": "Some of these results are doubtful; see the notes after them.", "structure": {"cell": {"a": 6.436, "b": 8.87, "c": 10.855, "beta": 124.88}, "sites": [["K", "4e", 0.1028, 0.2179, 0.2224], ["K", "4e", 0.2931, 0.5262, 0.0454], ["K", "4e", 0.4708, 0.149, 0.0857], ["Si", "4e", 0.174, 0.636, 0.6263], ["O", "2a", 0, 0, 0], ["O", "4e", 0.0054, 0.2147, 0.4346], ["O", "4e", 0.2391, 0.5818, 0.7878], ["O", "4e", 0.4279, 0.6589, 0.6287]], "relaxed_in": "r²SCAN", "starting_structure": "a measured one from the Crystallography Open Database"}, "values": {"stable_charges": null, "transition_levels": null, "formation_energy_with_fermi_level_at_valence_band_top_eV": null, "formation_energy_with_fermi_level_in_mid_gap_eV": null}, "ground_state": {"method": "r²SCAN", "program": "our DFT code", "energy_above_hull_meV_per_atom": 0, "magnetic_order": "none"}, "notes_on_the_results": {"notes": ["The band edges are HSE06's, by our DFT code, 5.3 eV apart. Aligned by the mean electrostatic potential, HSE06's valence-band top lies 0.78 eV below r²SCAN's, and its conduction-band bottom 0.22 eV above r²SCAN's, whose gap is 4.24 eV with the supercell's settings. Unless it is said below, a deep level stays put while those edges move, so its depth changes by that edge's shift.", "The defect's levels aren't settled, since at a charge of −2 the whole cell rearranged. Started from the same rearrangement, the perfect supercell gains nothing that matters in PBEsol, so the rearrangement is the defect's own, and reaches too far for this cell.", "The study goes on without counting those runs of the defect, so none of the numbers below is settled. As the Fermi level rises through the gap, the defect's charge goes from 0 to −1. (0/−1) lies 2.70 eV above the valence-band top and 2.55 eV below the conduction-band bottom.", "At a charge of −1, with one unpaired electron and 84% of the atoms' spin on one O, it has 6 K at 2.54 to 2.83 Å and 3 O at 2.60 to 3.07 Å. At a charge of 0, it has 1 O at 1.51 Å.", "Formation energy, not settled: 1.82 eV with the Fermi level in mid-gap (1.82 eV at the valence-band top and −0.73 eV at the conduction-band bottom), under the conditions of growth that favour the defect most, with a chemical potential, counted from the element at 0 K, of −1.10 eV for O, in equilibrium with O₂ gas at 1000 K and 1 bar. Under the conditions that favour it least, it costs 3.90 eV more. Where the energy is below zero, the defect would form until it had moved the Fermi level.", "At a charge of −1 the defect can capture a hole from the valence-band top, which frees 2.70 eV. Its luminescence isn't settled, since its levels aren't, so these numbers are only for information. The atoms then move, by 6.2 amu^½ Å in mass-weighted distance, and give 2.68 eV to phonons, so the emission peaks at 0.02 eV. Of that relaxation, 0.41 eV is the correction for the cell's size, mostly for the ions' polarisation beyond it. The motion and its forces are only those within the cell. By the forces that set off that motion, the phonons' mean energy is 15 meV, and so the Huang–Rhys factor is 173. That makes the band 0.48 eV wide at half its height in the cold, and 0.89 eV at 300 K. The two states' parabolas cross 0.00 eV up, which is the classical barrier to capture without light. Any error in HSE06's gap passes into these energies.", "At a charge of −2 at least one starting structure didn't settle, or rearranged the whole cell, and is left out.", "These further numbers aren't settled. Another state at a charge of −2 isn't counted, since the whole cell rearranged. If it is counted, then by r²SCAN's own states, at +2, +1, 0, −1 and −2, (−1/−2) lies 1.32 eV below the conduction-band bottom."], "on_the_method": {"known_error": "This sort of defect wasn't checked systematically, but donors' levels deeper than 0.1 eV were 0.4 eV from measured ones on average, and anion vacancies' 0.6 eV; formation energies were 0.5 eV off for Schottky and Frenkel pairs, nearly all in halides, and a like calculation of neutral oxygen vacancies was 0.8 eV off."}}, "run_times": {"this_property": ["Our DFT code, r²SCAN single point (30 atoms, 24 k-points): 13 s on 4 vCPUs (AMD EPYC).", "Our DFT code, HSE06 single point (30 atoms, 12 k-points): 91 s on 16 vCPUs (AMD EPYC).", "Our DFT code, r²SCAN single point with band energies (30 atoms, 40 k-points, bands at 4 k-points): 10 s on 16 vCPUs (AMD EPYC).", "Our DFT code, r²SCAN DFPT Γ-point phonons, permittivity and Born charges with their ground state (30 atoms, 24 k-points, further k-points of its own for the field's response): 84 s on 16 vCPUs (AMD EPYC).", "pydefect, finite-size charge corrections, 17 runs: 2 s each on 4 vCPUs (Intel Xeon), summing to 34 s.", "Its runs, timed or not, include those on the perfect crystal, and any on an element, but not those behind its hull of competing phases."]}}